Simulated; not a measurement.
{"defect": "a dangling bond on O, backed by two Hf", "passivant": "H", "place": "1.2 Å into the amorphous HfO₂ from interface 2, monolayer MoS₂ over amorphous HfO₂", "stack": "amorphous HfO₂ on monolayer MoS₂", "series": ["one dangling bond's passivants (at H195, a dangling bond on O, backed by two Hf) in a stack of amorphous HfO₂ on monolayer MoS₂, by the passivant", "H on the dangling bonds in a stack of amorphous HfO₂ on monolayer MoS₂", "H, at the dangling bond that H195 leaves in a stack of amorphous HfO₂ on monolayer MoS₂, and in stacks of the same bonding, by the sheet's metal"], "model": "The clean cell has 198 atoms and is 12.7 × 11.0 Å in the plane. It repeats 6 Å of monolayer MoS₂ and 13 Å of amorphous HfO₂, with no vacuum. The periodic stack alternates unstrained monolayer MoS₂ with amorphous HfO₂, whose outermost O atoms are 11 Å apart, across van der Waals gaps. One S atom has a weak bond of 2.9 Å to an exposed Hf. The oxide's faces have 2.9 hydroxyl groups per nm². The oxide was melted and quenched alone, between flat walls, on the learned potential NEP89, and then annealed on the learned potential PET-MAD, while a restraint kept the film from polarising along the normal. This one was chosen from 8 that r²SCAN+rVV10 relaxed, by their energies, gaps, built-in fields and odd coordinations. r²SCAN+rVV10 aged it by keeping whichever of 252 local disturbances lowered it without ordering the glass further, and relaxed its atoms and its period. It is one model of many possible local structures.", "method": "Plane-wave PAW DFT in our DFT code, with waves that fade out about a cutoff of 510 eV and end at 561, the one k-point (¼, ¼, ¼) and 0.01 eV of Gaussian smearing. The meta-GGA r²SCAN and the screened hybrid HSE06 each relaxed all the atoms, at a fixed lattice. In this stack r²SCAN has rVV10 and HSE06 has D3(BJ), and the others have no dispersion. In the model that corrects for periodic images, the sheet has its bulk crystal's permittivities over one layer's spacing, and a further 0.6 Å of vacuum, with smoothed edges, parts it from the insulator on each side. That width was fitted to the far atoms' potentials in 58 charged states of such stacks with glasses, and in five with h-BN. The learned potential PET-MAD, which knows no charge, relaxed 9 starts of the bare defect and 13 with the passivant, and proposed their forms. Rough neutral single points, and then the relaxed states' orbitals, suggested which charges could be stable with the Fermi level between about -0.9 and 3.7 eV on HSE06's scale below. No charge past ±4 was tried, nor past ±2 in a cell that differs from the clean one only by an O atom or an added H. r²SCAN relaxed the likeliest forms, and any that were built by rule, with the charge +1, 0 or −1 when bare and 0 with the passivant. In each charge that the passivated one held, it also relaxed any new form among the lowest two that another learned potential found from those forms and 32 or more distortions. HSE06 relaxed the lowest of them, and further starts. Each charge's lowest state was then solved again with a free spin and a search for lower electronic states. A charge counts only if it stays at the defect, and its periodic images are removed by this study's own solution of Komsa and Pasquarello's model for layered dielectrics. The single points are only of the charges that HSE06 holds. So small a cell can't show a shallow level. A layer's band edges are calculated apart, in the same functional on a k-mesh, and lined up by the potential at its inner atoms. They are the bulk material's, and lack a thin layer's confinement, though a monolayer's are those of the lone sheet. A crystal's have r²SCAN's shift from spin–orbit coupling, which nothing else has, and a glass's lie in the tails of its bands. No energy has vibrations or temperature.", "known_errors": "Against 10 measured activation energies of H₂'s reaction with dangling bonds and of the H's loss, with zero-point terms, HSE06 was 0.35 eV off on average (16% of their size). That missed our marks, but beat predicting no change between like cases. The others' mean misses were: HISS 0.36 eV (17%), r²SCAN 0.39 eV (18%). At the Si and Ge of a channel, its barriers counted from H₂ in the gas were on average 0.33 eV too low (21%), and its energies to free an H atom 0.48 eV too high (18%). Some of the measured barriers count from H₂ dissolved in the oxide, which could move that first error by 0.1 eV (6%) either way. Those are all in Si, SiGe, SiC or SiO₂, and no other material's, passivant's or step's energy was checked. r²SCAN's anharmonic X–H stretches were on average 2.6% from 12 measured ones, some of them on free surfaces. That failed our check, as it did no better between like cases than predicting no change. Against 10 measured levels of dangling bonds at Si and SiC under SiO₂, HSE06 was 0.58 eV off on average (28% of the gap). That failed our check, as it did no better between like cases than predicting no change. On Si its +1/0 levels were on average 0.31 eV too low (28%), and its 0/−1 levels 0.13 eV too high (12%). On SiC those of a C adatom over a second-layer C, which may not be the measured centre, were 2.01 eV too high (62%). Against 46 measured levels of main-group defects in bulk crystals, placed in the middle of such stacks' channels, HSE06 gave a value for 43, and was 0.13 eV off on average (7% of the gap). That missed our marks, but beat predicting no change between like cases. Against 24 measured levels of transition metals placed likewise, HSE06 was 0.18 eV off on average (13% of the gap). That passed our check. Against 9 measured levels in insulators, which are less surely assigned, HSE06 gave a value for 7, and was 0.54 eV off on average (8% of the insulator's calculated gap), mostly too low. That missed our marks, but beat predicting no change between like cases. Against 36 measured valence offsets at insulators, HSE06 was 0.73 eV off on average (36% of their size), mostly too low. That missed our marks, but beat predicting no change between like cases. HSE06's isotropic hyperfine couplings were a median of 22% from 9 measured ones. That missed our marks, but beat predicting no change between like cases. A 4×4 k-mesh moved r²SCAN's formation energies of seven defects by up to 0.03 eV (about 1%) in a stack on Si that is 12 Å wide, and a Si vacancy's by 0.18 eV (about 5%) in one of 11 Å. The search for forms had one round unless the method says two, and it can miss a lower one, above all in a glass. After one round, a harder search put some charge over 0.1 eV lower in r²SCAN in 18 of 70 random defects, by 0.55 eV on average (19% of those formation energies) and up to 1.3. After two, a third round did so in 8 of 50 others, by 0.47 eV on average (23% of those formation energies) and up to 1.0. A state with fewer than two unpaired electrons had our DFT code's light search for lower electronic states, and its standard one lowered none of 180 such states. In 139 defects, VASP's r²SCAN levels on the same structures differed by 0.02 eV on average (0.8% of the first layer's HSE06 gap). In 73 cases drawn at random, a wider search from another seed found a passivated form over 0.1 eV lower in r²SCAN for 21, by up to 3.44 eV (74% of its binding energy). In 69 cases, VASP's r²SCAN binding energy on the same structures differed by 0.03 eV on average (0.5%).", "notes": ["The passivated site is the clean stack's own, which was built round this H.", "In each charge the search preferred forms in which the passivant stays as a cap on that atom. One with other bonds can be lower.", "The lone interstitial: In HSE06's charge +1 it brings the new bond O119–H199.", "Where a charge has rebonded, that goes into its binding and reaction energies too.", "Bare: In HSE06's charge +1 every held start rebonded, so that the defect left the site at which it was made, or spread into the glass. A level to a charge that stayed includes that rearrangement, which needn't be undone when the carrier returns.", "Bare: The defect may have further levels in its own layer's wider gap, since a charge whose orbital lies in the bands of monolayer MoS₂ can't be kept on it here.", "With the passivant: No other charge was run, as no form had an orbital at the defect that could take one in that range. This cell can't show a shallow level.", "With the passivant: The defect may have further levels in its own layer's wider gap, since a charge whose orbital lies in the bands of monolayer MoS₂ can't be kept on it here."], "conventions": "Edges, levels and orbitals count from each functional's own valence edge of monolayer MoS₂, where that layer comes nearest to the bare defect, though a lone interstitial inside that layer counts from the edge at its own place. A built-in field makes that edge vary with depth, which moves any energy that changes the charge. A binding energy is what it takes to remove the passivant, and a reaction energy is negative where passivation gives energy off. An energy at an edge or at mid-gap has the Fermi level there in monolayer MoS₂, and each defect in its lowest held charge. Atoms keep their numbers in the clean stack, added ones follow those, and z runs across the layers. Each near atom is at its periodic image nearest the defect, so a bond may cross the cell's edge. An IAO charge is an atom's charge in our DFT code's intrinsic atomic orbitals.", "band_edges_eV": {"HSE06": {"monolayer MoS₂": {"valence": 0.0, "conduction": 2.12}, "amorphous HfO₂": {"valence": -0.9, "conduction": 4.65}}, "HISS": {"monolayer MoS₂": {"valence": 0.0, "conduction": 2.14}, "amorphous HfO₂": {"valence": -1.33, "conduction": 5.03}}, "TASK": {"monolayer MoS₂": {"valence": 0.0, "conduction": 1.76}, "amorphous HfO₂": {"valence": -0.41, "conduction": 4.91}}, "r²SCAN": {"monolayer MoS₂": {"valence": 0.0, "conduction": 1.73}, "amorphous HfO₂": {"valence": -0.5, "conduction": 3.92}}}, "binding_energy_eV": {"against a free H atom": {"with both in charge 0": {"HSE06": 5.1, "HISS": 5.23, "r²SCAN": 4.88}, "at the valence edge": {"HSE06": 4.18, "HISS": 4.19, "r²SCAN": 4.88}, "at mid-gap": {"HSE06": 4.29, "HISS": 4.43, "r²SCAN": 4.04}, "at the conduction edge": {"HSE06": 3.23, "HISS": 3.36, "r²SCAN": 3.17}}, "against interstitial H, as found at one place 5.4 Å into the amorphous HfO₂": {"at the valence edge, where HSE06 gives that the charge +1": {"HSE06": -0.77}, "at mid-gap, where HSE06 gives that the charge +1": {"HSE06": 0.41, "r²SCAN": 0.38}, "at the conduction edge, where HSE06 gives that the charge +1": {"HSE06": 0.41, "r²SCAN": 0.38}}}, "reaction_energy_at_mid-gap_eV": {"exchanging atoms with H₂ molecules": {"HSE06": -2.03, "HISS": -2.17, "r²SCAN": -1.7}}, "effect on the gap of monolayer MoS₂": {"bare, it has a deep level in the gap, with a charge that has rebonded; with the passivant, it is neutral across the gap": ["HSE06", "HISS"], "bare, it has a deep level in the gap; with the passivant, it is neutral across the gap": ["r²SCAN"]}, "lowest_held_charges_as_the_Fermi_level_rises_through_that_gap": {"bare": {"HSE06": ["+1", "−1"], "HISS": ["+1", "−1"], "TASK": ["+1", "−1"]}, "passivated": {"HSE06": ["0"], "HISS": ["0"], "r²SCAN": ["0"]}}, "charge_transition_levels_eV": {"bare": {"+1/0, which are never the lowest together in HSE06": {"HSE06": 0.92, "HISS": 1.03, "TASK": 0.49}, "+1/−1": {"HSE06": 0.59, "HISS": 0.66, "TASK": 0.25}, "0/−1, which are never the lowest together in HSE06": {"HSE06": 0.25, "HISS": 0.28, "TASK": 0.01, "r²SCAN": 0.02}}, "passivated": "No deep level was found."}, "agreement_of_the_functionals": {"spread_of_the_binding_energy_at_mid-gap": "0.39 eV, or 9% of HSE06's binding energy", "all_give_the_reaction_with_the_elements_one_sign": true, "all_give_one_effect_on_the_gap": false}, "bare_at_mid-gap_in_HSE06": [{"charge": "−1", "net_spin_moment_mu_B": 0, "atoms": [{"atom": "O101", "bonds_angstrom": {"Hf85": 1.975, "Hf78": 2.022}, "bond_angles_degrees": [112.3], "iao_charge": -0.81, "iao_charge_in_the_clean_stack": -0.8}], "largest_move_of_a_host_atom_angstrom": {"within 5 Å": 0.25, "beyond": 0.08}, "included_correction_for_periodic_images_eV": 0.06}], "passivated_in_HSE06": [{"charge": "0", "net_spin_moment_mu_B": 0, "atoms": [{"atom": "O101", "bonds_angstrom": {"H195": 0.959, "Hf85": 2.154, "Hf78": 2.192}, "bond_angles_degrees": [108.2, 117.6, 123.9], "iao_charge": -0.8, "iao_charge_in_the_clean_stack": -0.8}, {"atom": "H195", "bonds_angstrom": {"O101": 0.959}, "iao_charge": 0.38, "iao_charge_in_the_clean_stack": 0.38}], "distances_across_the_defect_angstrom": {"O101–H195": 0.96}, "largest_move_of_a_host_atom_angstrom": {"within 5 Å": 0.01, "beyond": 0.01}, "included_correction_for_periodic_images_eV": 0.0, "near_atoms_angstrom": {"H195": [0.08, 0.39, 0.26], "O101": [-0.08, -0.39, -0.26], "Hf85": [-1.94, -0.5, -1.34], "Hf78": [1.46, -1.4, -1.45], "S25": [-1.32, 0.39, 2.39], "O152": [-0.51, 1.33, -2.43], "O150": [-0.46, -1.96, -2.19], "S37": [1.86, 0.38, 2.35], "O109": [-0.1, 2.98, -0.65], "O96": [2.1, 0.47, -2.3], "O181": [-2.69, 1.43, -0.99], "S22": [0.27, -2.37, 2.37], "Hf49": [1.32, 2.43, -2.21], "O97": [3.43, -0.82, -0.56], "O158": [-2.5, -2.49, -0.74], "H196": [3.16, 1.92, 0.43], "O156": [2.07, -3.04, -0.65], "H197": [0.08, 3.85, -0.29], "S40": [0.28, 3.14, 2.39]}}], "hydrogen's_vibrations_in_r²SCAN": {"charge": "0", "stretches_with_only_that_bond's_atoms_moving_per_cm": [{"bond": "O101–H195", "length_angstrom": 0.965, "with_H": {"harmonic": 3749, "anharmonic_fundamental": 3570}, "with_D": {"harmonic": 2729, "anharmonic_fundamental": 2634}}], "harmonic_modes_of_its_H_with_all_other_atoms_held_per_cm": [426, 780, 3645], "their_zero_point_energy_eV": {"H": 0.301, "D": 0.213}}, "run_times": ["r²SCAN relaxation in our DFT code, 35 runs (198 to 199 atoms): 98 to 1,050 s each on 16 vCPUs (AMD EPYC, Intel Xeon).", "search of the defect's forms with the learned potential PET-MAD, 4 runs (197 to 199 atoms): 90 to 496 s each on 16 vCPUs (AMD EPYC, Intel Xeon).", "r²SCAN single point with a search for lower states in our DFT code, 3 runs (198 to 199 atoms): 279 to 454 s each on 16 vCPUs (AMD EPYC).", "r²SCAN rough single points on the proposed forms in our DFT code, 9 runs (197 to 199 atoms): 54 to 205 s each on 16 vCPUs (AMD EPYC, Intel Xeon).", "r²SCAN relaxation in our DFT code, 9 runs (197 to 198 atoms): 12 to 22 s each on one H100.", "r²SCAN single point with a search for lower states in our DFT code, 4 runs (197 to 199 atoms): 16 to 25 s each on one H100.", "HSE06 relaxation in our DFT code, 8 runs (198 to 199 atoms): 401 to 5,177 s each on 16 vCPUs (AMD EPYC, AMD EPYC 9755, Intel Xeon).", "HSE06 single point with a search for lower states in our DFT code, 2 runs (198 to 199 atoms): 56 to 58 s each on one H200.", "HSE06 relaxation in our DFT code, 4 runs (197 to 198 atoms): 19 to 45 s each on one H100.", "HSE06 single point with a search for lower states in our DFT code, 4 runs (197 to 198 atoms): 52 to 67 s each on one H100.", "HISS single point with a search for lower states in our DFT code, 5 runs (197 to 198 atoms): 80 to 98 s each on one H100.", "TASK single point with a search for lower states in our DFT code, 3 runs (197 atoms): 17 to 31 s each on one H100.", "TASK single point with a search for lower states in our DFT code (198 atoms): 451 s on 16 vCPUs (AMD EPYC).", "relaxations with a learned potential, and not DFT, 7 runs (198 to 199 atoms): 8 to 17 s each on one shared H100.", "r²SCAN displacements of hydrogen in our DFT code (198 atoms): 739 s on 16 vCPUs (Intel Xeon 6975P-C).", "HSE06 single point with a search for lower states in our DFT code (199 atoms): 1,641 s on 32 vCPUs (AMD EPYC)."]}